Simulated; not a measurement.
{"formula": "CaLaCu2Ga2", "space_group": "P-3m1", "property": "relaxed structure and formation energy", "method": {"name": "r²SCAN", "program": "dft", "known_error": "On alloys and other crystals with few anions or none in our tests, it missed measured formation enthalpies by 0.05 eV per atom and volumes by 1.5% on average. Its competing phases and elements may have used any of our builds. Put on one zero, their energies agreed within 0.13 meV per atom in nine of ten, but about one magnetic run in fifty ended in another state."}, "notes": ["A learned potential took the relaxation's first steps, and DFT finished it. No distortion of lower symmetry was looked for, except any that an order of spins or orbitals brings, so the crystal may be unstable against one.", "The hull is built from a list of measured and predicted phases of these elements, in the same method. Most of those were relaxed by a learned potential and then loosely by DFT, which in a few left the potential's cell as it was.", "In our tests the cohesive energies of 22 transition metals missed by 0.4 eV per atom on average, and a compound carries its elements' errors in proportion.", "The states at the Fermi level are averaged over about 0.1 eV.", "Our list of phases has no other structure of this formula, so none was compared."], "values": {"formation_energy_eV_per_atom": -0.413, "energy_above_hull_meV_per_atom": 55, "cohesive_energy_eV_per_atom": 3.66, "band_gap_eV": 0.0, "states_at_fermi_level_per_eV_per_atom": 0.81, "unenhanced_sommerfeld_coefficient_mJ_per_K2_per_mol_of_atoms": 1.92, "density_g_per_cm3": 5.71, "volume_Å3_per_atom": 21.58, "magnetic_order": "none", "dimensions_of_bonding": 3, "is_polar": false, "nearest_neighbours_Å": {"Cu–Ga": 2.48, "Ca–Cu": 3.15, "La–Ga": 3.23}, "neighbours": {"Ca": "6 Cu at 3.15 Å and 6 Ga at 3.18 Å", "La": "6 Ga at 3.23 Å and 6 Cu at 3.26 Å", "Cu": "3 Ga at 2.48 Å, 3 Ca at 3.15 Å and 3 La at 3.26 Å", "Ga": "3 Cu at 2.48 Å, 3 Ca at 3.18 Å and 3 La at 3.23 Å"}, "lowest_mixture_of_other_formulas": [{"formula": "LaGa2", "space_group": "P6/mmm", "share_of_atoms": 0.385, "formation_energy_eV_per_atom": -0.819, "structure_is_from": "the Materials Project"}, {"formula": "CaCu5", "space_group": "P6/mmm", "share_of_atoms": 0.308, "formation_energy_eV_per_atom": -0.115, "structure_is_from": "the Materials Project"}, {"formula": "Ca2Cu2Ga", "space_group": "Immm", "share_of_atoms": 0.192, "formation_energy_eV_per_atom": -0.297, "structure_is_from": "the Materials Project"}, {"formula": "CaLaGa", "space_group": "P6_3/mmc", "share_of_atoms": 0.115, "formation_energy_eV_per_atom": -0.516, "structure_is_from": "Alexandria"}], "energy_above_that_mixture_meV_per_atom": 55}, "structure": {"cell": {"a": 4.293, "c": 8.115}, "sites": [["Ca", "1a", 0, 0, 0], ["La", "1b", 0, 0, 0.5], ["Cu", "2d", "1/3", "2/3", 0.2388], ["Ga", "2d", "1/3", "2/3", 0.7551]], "relaxed_in": "r²SCAN", "before_relaxation": {"source": "a calculated one from the Alexandria database", "space_group": "P-3m1", "cell": {"a": 4.338, "c": 8.082}, "sites": [["Ca", "1a", 0, 0, 0], ["La", "1b", 0, 0, 0.5], ["Cu", "2d", "1/3", "2/3", 0.242], ["Ga", "2d", "1/3", "2/3", 0.7515]]}}, "notes_on_the_results": {"notes": ["The formation energy is relative to fcc Ca, double hcp La, fcc Cu and α-Ga.", "No lower state came from starting with parallel spins."]}, "run_times": {"relaxation_and_ground_state": ["The learned potential PET-MAD, first guess at the structure, which DFT may not use (6 atoms): 12 s on 4 vCPUs (AMD EPYC).", "r²SCAN single point, 5 runs (6 atoms): from 7 s (320 k-points, light settings) to 12 s (882 k-points) on 4 vCPUs (AMD EPYC), summing to 50 s.", "r²SCAN relaxation (6 atoms, 375 k-points, 6 steps): 15 s on 4 vCPUs (AMD EPYC).", "r²SCAN single point with band energies (6 atoms, 405 k-points, bands at 208 k-points): 14 s on 4 vCPUs (AMD EPYC).", "Together these used 6.1 vCPU-minutes."]}}